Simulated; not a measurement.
{"formula": "Pd3Pt3In", "space_group": "P6_3/m", "property": "relaxed structure and formation energy", "method": {"name": "r²SCAN", "program": "dft", "known_error": "On alloys and other crystals with few anions or none in our tests, it missed measured formation enthalpies by 0.05 eV per atom and volumes by 1.5% on average. Its competing phases and elements may have used any of our builds. Put on one zero, their energies agreed within 0.13 meV per atom in nine of ten, but about one magnetic run in fifty ended in another state."}, "notes": ["A learned potential took the relaxation's first steps, and DFT finished it. No distortion of lower symmetry was looked for, except any that an order of spins or orbitals brings, so the crystal may be unstable against one.", "The values with spin–orbit coupling rest on a further run, with no atom moved and the spins started along c. All the others leave it out.", "The hull is built from a list of measured and predicted phases of these elements, in the same method. Most of those were relaxed by a learned potential and then loosely by DFT, which in a few left the potential's cell as it was.", "In our tests the cohesive energies of 22 transition metals missed by 0.4 eV per atom on average, and a compound carries its elements' errors in proportion.", "The states at the Fermi level are averaged over about 0.1 eV.", "The formation energy is relative to fcc Pd (ferromagnetic in r²SCAN, unlike the real metal; the moments lower that metal by about 10 meV per Pd atom), fcc Pt and tetragonal In.", "Our list of phases has no other structure of this formula, so none was compared."], "caution": "Some of these results are doubtful; see the notes after them.", "structure": {"cell": {"a": 7.383, "c": 4.667}, "sites": [["Pd", "6h", 0.0439, 0.237, 0.25], ["Pt", "6h", 0.4662, 0.3774, 0.25], ["In", "2c", "1/3", "2/3", 0.25]], "relaxed_in": "r²SCAN", "before_relaxation": {"source": "a calculated one from the Alexandria database", "space_group": "P6_3/m", "cell": {"a": 7.451, "c": 4.704}, "sites": [["Pd", "6h", 0.0438, 0.2366, 0.25], ["Pt", "6h", 0.4674, 0.3775, 0.25], ["In", "2c", "1/3", "2/3", 0.25]]}}, "values": {"formation_energy_eV_per_atom": -0.213, "energy_above_hull_meV_per_atom": 88, "cohesive_energy_eV_per_atom": 4.75, "band_gap_eV": 0.0, "states_at_fermi_level_per_eV_per_atom": 1.33, "unenhanced_sommerfeld_coefficient_mJ_per_K2_per_mol_of_atoms": 3.14, "density_g_per_cm3": 15.36, "volume_Å3_per_atom": 15.74, "magnetic_order": "ferromagnetic", "kind_of_order_is_decided_in_this_method": false, "net_moment_μB_per_formula_unit": 0.85, "formation_energy_with_spin_orbit_eV_per_atom": -0.204, "band_gap_with_spin_orbit_eV": 0.0, "dimensions_of_bonding": 3, "is_polar": false, "nearest_neighbours_Å": {"Pd–Pt": 2.73, "Pt–In": 2.76}, "neighbours": {"Pd": "5 Pt at 2.73 to 2.81 Å, 6 Pd (2 at 2.79 and 4 at 2.84 Å) and 1 In at 2.80 Å [anticuboctahedron]", "Pt": "5 Pd at 2.73 to 2.81 Å, 3 In (1 at 2.76 and 2 at 2.87 Å) and 4 Pt (2 at 2.84 and 2 at 2.89 Å) [anticuboctahedron]", "In": "9 Pt (3 at 2.76 and 6 at 2.87 Å) and 3 Pd at 2.80 Å [anticuboctahedron]"}, "lowest_mixture_of_other_formulas": [{"formula": "Pd2Pt3In", "space_group": "Fddd", "share_of_atoms": 0.571, "formation_energy_eV_per_atom": -0.342, "structure_is_by_analogy": true}, {"formula": "Pd4Pt2In", "space_group": "C2/m", "share_of_atoms": 0.333, "formation_energy_eV_per_atom": -0.305, "structure_is_from": "Alexandria"}, {"formula": "PdPt", "space_group": "R-3m", "share_of_atoms": 0.095, "formation_energy_eV_per_atom": -0.04, "structure_is_from": "the Materials Project"}], "energy_above_that_mixture_meV_per_atom": 88}, "notes_on_the_results": {"notes": ["The magnetic order is undecided, since the lowest states are too close to rank with confidence. DFT often gives a metal weak moments that the real one lacks, so this one's may not be real.", "Its states at the Fermi level have no value with spin–orbit coupling, since the ground state and the further runs with it and without it don't all have the same net moment, which may or may not be the coupling's doing."]}, "run_times": {"relaxation_and_ground_state": ["The learned potential PET-MAD, first guess at the structure, which DFT may not use (14 atoms): 10 s on 4 vCPUs (AMD EPYC).", "r²SCAN single point, 4 runs (14 atoms): from 14 s (200 k-points, light settings) to 47 s (200 k-points, spin-polarised, light settings) on 4 vCPUs (Intel Xeon), summing to 1.9 min.", "r²SCAN single point, 11 runs: from 10 s (14 atoms, 539 k-points) to 65 s (14 atoms, 200 k-points, spin-polarised, light settings) on 16 vCPUs (Intel Xeon), summing to 5.7 min.", "r²SCAN relaxation (14 atoms, 200 k-points, spin-polarised, 4 steps): 16 s on 16 vCPUs (Intel Xeon).", "r²SCAN single point with band energies (14 atoms, 539 k-points, bands at 136 k-points, spin-polarised): 37 s on 16 vCPUs (Intel Xeon).", "r²SCAN single point with density of states, 2 runs (14 atoms, 96 k-points, 768-point k-mesh for the density of states, spin-polarised): 21 to 36 s each on 16 vCPUs (Intel Xeon).", "r²SCAN+SOC single point with density of states (14 atoms, 96 k-points, 768-point k-mesh for the density of states): 1.8 min on 16 vCPUs (Intel Xeon).", "Together these used 2.6 vCPU-hours."]}}